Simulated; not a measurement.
{"formula": "MnAlF5", "space_group": "Cmcm", "property": "a calculation that gave no result", "of": {"calculation": "magnetocrystalline anisotropy", "settings": {"functional": "r2SCAN", "self-consistent": false}}, "method": {"name": "magnetocrystalline anisotropy, for the crystal as relaxed in r²SCAN+U (U = 1.7 eV on Mn)", "program": "dft"}, "notes": ["The remaining notes are on the crystal's structure and ground state.", "In our tests on five chlorides and bromides, the gap in r²SCAN with a U was up to 1.5 eV too narrow. We have tested no fluoride, whose gap may be several eV too narrow.", "r²SCAN+U can choose the wrong magnetic order, or give one to a crystal that really has none."], "structure": {"cell": {"a": 3.59, "b": 9.897, "c": 9.518}, "sites": [["Mn", "4a", 0, 0, 0], ["Al", "4c", 0, 0.2953, 0.25], ["F", "4c", 0, 0.8079, 0.25], ["F", "8f", 0, 0.1713, 0.1165], ["F", "8f", 0, 0.428, 0.1154]], "relaxed_in": "r²SCAN+U (U = 1.7 eV on Mn)", "starting_structure": "a measured one from the Crystallography Open Database"}, "ground_state": {"method": "r²SCAN+U", "program": "dft", "energy_above_hull_meV_per_atom": 12, "magnetic_order": "antiferromagnetic"}, "notes_on_the_results": {"notes": ["The anisotropy is not settled, since the spins' response to spin–orbit coupling comes out unstable. An unstable response may be the method's fault, or the calculated collinear order may be no minimum."]}, "run_times": {"this_calculation": ["r²SCAN single point with force-theorem magnetic anisotropy, stopped by an error, 3 runs (28 atoms, 40 k-points, spin-polarised): 48 to 68 s each on 16 vCPUs (AMD EPYC), summing to 2.9 min."]}}